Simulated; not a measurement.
{"fragment": "SiH2I", "formula": "SiH2I", "covered_by": "PF3*, 3 in the cell, or 3.1 a nm²", "face": "CsCl-type RuSi(110)", "about": "Part of a network of reactions for the thermal atomic layer deposition of RuSi on itself. The slab was cut from the crystal at rev-vdW-DF2's lattice (a = 2.931 Å), and is 6.3 Å thick, with its lowest 50% of atoms held and Ru and Si outermost. In rev-vdW-DF2 it had the lowest surface energy of 8 endings of 5 low-index faces that aren't polar, each in its smallest cell, at chemical potentials midway between those of the film's equilibria with its two neighbouring solids. In rev-vdW-DF2's tests of this slab with Cl, CO and an adatom, a finer k-mesh than the energies' moved an energy of adsorption by up to 0.03 eV (1.5%), a wider cell (where the site was the same) by 0.02 eV (1.1%), and more held layers by 0.04 eV (2.2%), where the percentages are of those energies' mean size. The film is taken to be this form of the crystal, though it may grow in another, or be amorphous.", "method": "Plane-wave PAW DFT in our DFT code. rev-vdW-DF2 made the structures and vibrations, from starts that learned potentials proposed, and r²SCAN+rVV10, optB88-vdW and RPBE are single points on those structures. optB88-vdW is close kin to rev-vdW-DF2, so their agreement shows little. RPBE has no dispersion, so it binds large fragments too weakly, to the slab and to each other. A star marks what is adsorbed. Energies are electronic, with no zero-point energy unless they say so. PET-MAD ran with D3 dispersion. The slab is Ru32Si32, with its lowest 32 atoms held, in a cell of 0.97 nm² by 22.5 Å, with a dipole correction. Its k-mesh is 2×2 shifted for structures and 3×3 for energies, which are extrapolated from a Gaussian smearing of 0.2 eV. Each energy had a search for lower electronic states. rev-vdW-DF2's also tested for a magnet, and the other methods have spin only where it found one. In a bond or a structure the slab's atoms are marked (s) and the layer's (l), and z is from the slab's highest atom under the layer alone. Atoms count as bonded within 1.22 times the sum of their covalent radii plus 0.1 Å, and hollows of different stacking aren't told apart. Wavenumbers are with the slab held still, so by the reduced mass the stretch of a bond to one of its atoms is too low, by up to about half where that atom is much the lighter. The layer is held still too, so the stretch of a heavy atom's bond to one of its light atoms can be several times too low. The layer's copies are spectators, and whatever the equation names is added to them. Every structure has that same count, which stay whole on the slab but are arranged anew, and its energy is taken against the layer alone, as its own search arranged it, which needn't be the lowest way. What is added can squeeze the spectators into the rest of a small cell, which can cost more than on a wide face at this coverage. Only a metal atom that is added, bare or in a complex, may bond to spectators, and not if one of its ligands is their like. Any other bond to one counts as another species, and so as another step. Whether such a layer would form, or last at a process's temperature, isn't tested here.", "the_layer_alone_in_rev-vdW-DF2": {"copies_by_their_bonds": {"P to 1 Ru": 3}}, "known_errors": ["Against 9 binding energies of H, O and small molecules on Ru, Rh and Ir, derived from measurements, the mean absolute error was 0.33 eV (29% of the mean size) in rev-vdW-DF2, 0.49 (43%) in r²SCAN+rVV10, 0.33 (29%) in optB88-vdW and 0.29 (25%) in RPBE. In rev-vdW-DF2, all of them were too strong. RPBE's error is mostly that of NH₃ and two alkanes, which it binds too weakly or not at all. In rev-vdW-DF2, 7 differences between them of over 0.2 eV (0.61 on average) were 25% off, and 100% had the right sign. So rev-vdW-DF2 missed our pass mark (0.2 eV and 25%, with differences under 50% off and 85% right in sign). Trends between faces are barely tested. No measured case had a halogen, a precursor or a large ligand, or was on Mo or a compound.", "That check is of clean faces. Among spectators only two values were checked, water's binding among O on Ru and CO's barrier to burning among O on Rh (with 0.44 of a layer, against the measured 0.5), and the mean absolute error was 0.18 eV (20% of the mean size) in rev-vdW-DF2, 0.33 (37%) in r²SCAN+rVV10, 0.18 (21%) in optB88-vdW and 0.27 (30%) in RPBE. These are too few for a pass.", "A lower arrangement may exist. A fragment that is no step's reactant has seldom had such a start.", "Of 161 random states and tops on covered faces, a search twice as long from another seed found one lower by over 0.1 eV for 29 (18%), by 1.12 eV at most, and only a higher one for 25. It found one for 1 of the 2 that had none.", "In 14 random cases with no spin in the narrower cells, VASP's r²SCAN+rVV10 gave the saddles' heights over their two ends within 0.008 eV of this program's on average (1.0% of their mean size), and 0.04 eV at worst."], "search": "The learned potential PET-MAD relaxed 72 starts, and then 32 changes to the lowest. Some were set aside, as it bonded to a spectator (3 starts); it broke up (2 starts); a spectator rose out of contact with the slab (1 start). Another learned potential relaxed the lowest again. DFT relaxed 5 of the proposed structures.", "reaction": "SiH4(g) + HI(g) → SiH2I* + 1.5 H2(g)", "its_energy_eV": {"covered": {"rev-vdW-DF2": -2.09, "r²SCAN+rVV10": -2.19, "optB88-vdW": -2.1, "RPBE": -0.84, "range": "1.35 eV, 75% of their mean size (0.10 eV without RPBE)", "signs": "agree"}, "clean": {"rev-vdW-DF2": -2.31, "r²SCAN+rVV10": -2.42, "optB88-vdW": -2.26, "RPBE": -1.42}}, "rise_from_the_clean_face_eV": {"rev-vdW-DF2": 0.22, "r²SCAN+rVV10": 0.23, "optB88-vdW": 0.16, "RPBE": 0.58, "range": "0.42 eV, 141% of their mean size (0.07 eV without RPBE)", "signs": "agree"}, "in_rev-vdW-DF2": {"bonded": "Si to 1 Ru; I to 1 Ru", "bonded_on_the_clean_face": "Si to 1 Ru; I to 1 Ru", "bonds_to_the_slab_Å": {"Si1–Ru(s)": [2.38], "I4–Ru(s)": [2.83]}, "own_bonds_Å": {"Si1–H2": 1.5, "Si1–H3": 1.5, "Si1–I4": 2.61}, "bader_charge_e": 0.17, "bader_charges_e": {"Si1": 1.75, "H2": -0.63, "H3": -0.63, "I4": -0.32}, "work_function_eV": {"the_layer_alone": 5.3, "with_it": 5.12}, "wavenumbers_cm-1": "44 70 72 92 255 297 452 592 688 928 2113 2128", "to_the_nearest_spectators_Å": ["I4–P(l) 3.75", "I4–P(l) 4.24", "I4–P(l) 4.25"], "structure_Å": "Si1 0.00 0.00 2.23; H2 1.21 -0.37 3.03; H3 -0.75 1.01 3.04; I4 -1.48 -2.10 2.68; Ru(s) 0.00 0.00 -0.15; Ru(s) -1.70 -2.40 -0.13; P(l) -3.63 -5.13 2.18; P(l) 1.76 -4.80 2.20; P(l) -5.11 0.06 2.20"}, "run_times": ["a search for a fragment's layers with the learned potential PET-MAD (96 atoms): 1,677 s on 16 vCPUs (AMD EPYC).", "anneals by molecular dynamics, and relaxations with a learned potential, and not DFT (76 atoms): 158 s on one shared H100.", "relaxations with a learned potential, and not DFT, 2 runs (76 to 80 atoms): 1 to 2 s each on one shared H100.", "rev-vdW-DF2 relaxation of a slab in our DFT code, 10 runs (76 to 80 atoms): 43 to 260 s each on 16 vCPUs (AMD EPYC, Intel Xeon).", "rev-vdW-DF2 single point on a slab in our DFT code, with a search for lower electronic states, 3 runs (76 to 80 atoms): 17 to 301 s each on 16 vCPUs (AMD EPYC, Intel Xeon).", "a search for a fragment's poses with the learned potential PET-MAD (68 atoms): 140 s on 16 vCPUs (AMD EPYC).", "a search for a fragment's poses among spectators with the learned potential PET-MAD (80 atoms): 319 s on 16 vCPUs (AMD EPYC).", "r²SCAN+rVV10 single point on a slab in our DFT code, with a search for lower electronic states, 2 runs (76 to 80 atoms): 114 to 152 s each on 16 vCPUs (AMD EPYC, Intel Xeon).", "optB88-vdW single point on a slab in our DFT code, with a search for lower electronic states, 2 runs (76 to 80 atoms): 35 to 138 s each on 16 vCPUs (AMD EPYC, Intel Xeon).", "RPBE single point on a slab in our DFT code, with a search for lower electronic states, 2 runs (76 to 80 atoms): 33 to 58 s each on 16 vCPUs (AMD EPYC, Intel Xeon).", "rev-vdW-DF2 force constants of an adsorbate by finite differences in our DFT code (80 atoms): 343 s on 16 vCPUs (Intel Xeon)."]}